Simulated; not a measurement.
{"formula": "Ba2CoTeO6", "space_group": "C2/m", "property": "altermagnetism and spin splitting", "method": {"name": "r²SCAN+U (U = 2.3 eV on Co)", "program": "dft", "known_error": "Its classing of a given order agreed with a second analysis for all 137 antiferromagnets in our tests, so it is as sure as the calculated order and structure."}, "notes": ["The values leave out spin–orbit coupling.", "The remaining notes are on the crystal's structure and ground state.", "In our tests on oxides, the gap in r²SCAN with a U missed measured ones by 0.5 eV on average, and was about as often too wide as too narrow.", "r²SCAN+U can choose the wrong magnetic order, or give one to a crystal that really has none.", "With a U, an order of the d orbitals can distort a crystal far more than it really does."], "values": {"is_altermagnet": false, "largest_spin_moment_within_a_sphere_μB": 2.64}, "structure": {"cell": {"a": 10.09, "b": 5.801, "c": 14.312, "beta": 90.14}, "sites": [["Ba", "4i", 0.0008, 0, 0.7508], ["Ba", "4i", 0.3303, 0, 0.3998], ["Ba", "4i", 0.3334, 0, 0.0887], ["Co", "2a", 0, 0, 0], ["Co", "4i", 0.3359, 0, 0.6487], ["Te", "2c", 0, 0, 0.5], ["Te", "4i", 0.3334, 0, 0.8403], ["O", "4i", 0.1601, 0, 0.5738], ["O", "4i", 0.1739, 0, 0.9141], ["O", "4i", 0.4857, 0, 0.7577], ["O", "8j", 0.073, 0.2343, 0.4195], ["O", "8j", 0.0884, 0.2611, 0.084], ["O", "8j", 0.2416, 0.2716, 0.2445]], "relaxed_in": "r²SCAN+U (U = 2.3 eV on Co)", "starting_structure": "a calculated one from the Open Quantum Materials Database"}, "ground_state": {"method": "r²SCAN+U", "program": "dft", "energy_above_hull_meV_per_atom": 0, "magnetic_order": "antiferromagnetic"}, "notes_on_the_results": {"notes": ["In the calculated order, spins are parallel out to 5.40 Å, and opposed in all of the Co2–Co2 pairs at 5.43 Å and in none of the Co1–Co1 pairs at 5.80 Å. An element's sites are numbered as they come in the structure. The real crystal's pattern can be another.", "It isn't an altermagnet, since a translation takes one spin's atoms to the other's, which makes the two spins' bands the same at every k-point. None of the orders that were searched is one.", "The remaining notes are on the crystal's structure and ground state.", "The crystal's relaxation began in space group P-3m1 with 30 atoms in the primitive cell, and didn't keep that symmetry."]}}